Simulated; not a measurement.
{"formula": "NaAg2Cl4", "space_group": "Imma", "property": "band gap", "method": {"name": "HSE06, without phonons or spin–orbit coupling", "program": "dft", "known_error": "In our tests HSE06 closed several narrow gaps, of up to 0.3 eV, and an optical one of 0.75 eV. A zero can also be false where the real crystal has a lower symmetry."}, "notes": ["The calculation keeps the crystal's symmetry, so it could miss a gap that needs orbitals or charges to order, or atoms to pair."], "caution": "The crystal's structure or ground state is in some doubt; see the notes after the results.", "structure": {"cell": {"a": 7.884, "b": 8.525, "c": 9.034}, "sites": [["Na", "4a", 0, 0, 0], ["Ag", "4c", 0.25, 0.25, 0.25], ["Ag", "4e", 0, 0.25, 0.695], ["Cl", "8h", 0, 0.041, 0.2924], ["Cl", "8i", 0.2178, 0.25, -0.0413]], "relaxed_in": "r²SCAN+rVV10", "starting_structure": "a calculated one from the Alexandria database"}, "values": {"band_gap_eV": 0.0}, "ground_state": {"method": "r²SCAN+rVV10", "program": "dft", "energy_above_hull_meV_per_atom": 25, "band_gap_eV": 0.0, "magnetic_order": "none"}, "notes_on_the_results": {"notes": ["The remaining notes are on the crystal's structure and ground state.", "The crystal's relaxation moved far from the starting structure.", "By the formula's charges, there are holes on its Ag or its anions, which r²SCAN+rVV10 may spread too far. So the real crystal may have moments or a gap, as most other salts with such holes do in our calculations."]}, "run_times": {"this_property": ["HSE06 single point with band energies (14 atoms, 4×4×4 k-mesh, bands at 4 k-points): 38 s on 16 vCPUs (Intel Xeon).", "HSE06 single point (14 atoms, 4×4×4 k-mesh): 28 s on 16 vCPUs (AMD EPYC).", "Together these used 18 vCPU-minutes."]}}